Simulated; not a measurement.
{"formula": "Na", "space_group": "Im-3m", "property": "relaxed structure and ground state", "method": {"name": "optB86b-vdW", "program": "VASP 6.6.1", "in_general": "The crystal is relaxed with density functional theory in VASP, a plane-wave PAW code, using optB86b-vdW, a nonlocal van der Waals functional, with spin. DFT starts from a learned potential's guess (PET-MAD or PET-OMat) where that lies near the starting structure, and from the starting structure too where the guess goes far. A few collinear magnetic orders are tried wherever a moment survives, and the relaxation keeps the starting symmetry unless such an order lowers it. All this is at 0 K, for perfectly ordered crystals, without zero-point energy, spin–orbit coupling or a Hubbard U. VASP gives the energies, forces and stresses, and our own optimiser moves the atoms and the cell, with the stress corrected for the finite cutoff."}, "values": {"volume_Å3_per_atom": 36.57, "density_g_per_cm3": 1.04, "formation_energy_eV_per_atom": 0.0, "band_gap_eV": 0.0, "magnetic_order": "none"}, "structure": {"cell": {"a": 4.182}, "sites": [["Na", "2a", 0, 0, 0]], "relaxed_in": "optB86b-vdW", "starting_structure": "a measured one from the Crystallography Open Database", "before_relaxation": {"space_group": "Im-3m", "cell": {"a": 4.235}, "sites": [["Na", "2a", 0, 0, 0]]}}, "measured": ["Measured at 78 K: a = 4.235 Å (Barrett, Acta Crystallographica, 1956; COD 9011002). The relaxed volume is 3.7% smaller."], "notes_on_the_results": {"notes": ["Relaxed Na: space group Im-3m, 1 atom in the primitive cell, 36.57 Å³ per atom, 1.04 g/cm³", "Neighbours: Na has 14 Na (8 at 3.62 and 6 at 4.18 Å).", "Formation energy: 0.000 eV per atom, from bcc Na (space group Im-3m).", "Magnetism: no moments survive from a start with parallel spins. The first, coarse run had moments, which died in the relaxation.", "Band gap (optB86b-vdW): none, so it is a metal. The density of states at the Fermi level, averaged over about 0.1 eV, is 0.46 per eV per atom."]}, "run_times": {"this_calculation": ["VASP, optB86b-vdW single point (1 atom, 5×5×5 k-mesh, spin-polarised, light settings): 9 s on 16 vCPUs (AMD EPYC).", "The learned potential PET-OMat, finite-difference Hessian to precondition DFT's relaxation, 3 runs (1 atom): 8 to 9 s each on 4 vCPUs (Intel Xeon), summing to 26 s.", "VASP, optB86b-vdW relaxation, 3 runs (1 atom, 3 steps): from 23 s to 29 s (both of those: 11×11×11 k-mesh, spin-polarised) on 16 vCPUs, summing to 80 s.", "VASP, optB86b-vdW single point with band energies (1 atom, 11×11×11 k-mesh, bands at 132 k-points): 16 s on 16 vCPUs (Intel Xeon).", "Together these used 30 vCPU-minutes."]}}